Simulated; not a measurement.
{"formula": "PbPdIrO6", "space_group": "P-31c", "property": "magnetic ordering temperature, exchange couplings and magnons", "method": {"name": "r²SCAN linear response, with a classical Monte Carlo", "program": "The DFT code and UppASD 6.0.2"}, "notes": ["The spins are turned slightly, with all the electrons free to relax, and the energy is mapped on E = −Σ J e·e over pairs of unit vectors, so a positive J favours parallel spins.", "The magnons are from linear spin-wave theory without anisotropy.", "The Curie–Weiss temperature is much rougher than an ordering temperature, and can have the wrong sign where couplings compete.", "A coupling's neighbours are the number of such pairs that an atom of its first site has, on average.", "With the same couplings, quantum spins S would have mean-field and Curie–Weiss temperatures (S + 1)/S times as large as these classical ones.", "The values leave out spin–orbit coupling.", "The remaining notes are on the crystal's structure and ground state.", "With spin–orbit coupling a gap in r²SCAN is usually too narrow, so it needn't be nearer the real one than the gap without.", "The magnetic orders were compared without spin–orbit coupling, which is strong on Ir, and can change which is lowest.", "r²SCAN can choose the wrong magnetic order, or give one to a crystal that really has none."], "caution": "The crystal's structure or ground state is in some doubt; see the notes after the results.", "structure": {"cell": {"a": 5.23, "c": 10.243}, "sites": [["Pb", "2b", 0, 0, 0], ["Pd", "2c", "1/3", "2/3", 0.25], ["Ir", "2d", "2/3", "1/3", 0.25], ["O", "12i", 0.0085, 0.3757, 0.6459]], "relaxed_in": "r²SCAN", "starting_structure": "a calculated one from the Alexandria database"}, "values": {"neel_temperature_K": 100, "mean_field_temperature_K": 122, "curie_weiss_temperature_K": -100, "model_keeps_the_order": true, "magnon_bandwidth_meV": 28, "fastest_magnon_speed_km_per_s": 20, "slowest_magnon_speed_km_per_s": 10, "mean_spins_with_what_they_induce_μB": {"Ir": 2.52}, "chief_couplings": [{"pair": "Ir–Ir", "distance_Å": 5.23, "neighbours": 6, "spins": "parallel", "J_meV": 0.32}, {"pair": "Ir–Ir", "distance_Å": 5.95, "neighbours": 6, "spins": "opposed", "J_meV": -3.17}, {"pair": "Ir–Ir", "distance_Å": 7.92, "neighbours": 6, "spins": "opposed", "J_meV": -1.6}, {"pair": "Ir–Ir", "distance_Å": 9.06, "neighbours": 6, "spins": "parallel", "J_meV": -0.31}, {"pair": "Ir–Ir", "distance_Å": 9.49, "neighbours": 6, "spins": "opposed", "J_meV": -0.38}, {"pair": "Ir–Ir", "distance_Å": 9.49, "neighbours": 6, "spins": "opposed", "J_meV": 0.36}, {"pair": "Ir–Ir", "distance_Å": 10.24, "neighbours": 2, "spins": "parallel", "J_meV": 1.48}]}, "ground_state": {"method": "r²SCAN", "program": "dft", "energy_above_hull_meV_per_atom": 51, "magnetic_order": "antiferromagnetic"}, "notes_on_the_results": {"notes": ["In this calculation it is an insulator, with a gap of 0.14 eV. That is judged on a k-mesh, between whose points so narrow a gap may close. The moment on O (0.19 μB) counts as induced, and not as a spin. Induced moments are by Hirshfeld's partitioning.", "All of one atom's couplings add up to: Ir +31.4 meV. In such a sum each counts as positive where it favours this order. The model fades them out between 7 and 14 Å, and each sum is of the faded ones, though the chief couplings are given whole. In the model, parallel spins lie 29 meV per spin above this order, with the structure held.", "In the model this order is stable against every small turn, so no spiral, canting or other order lies lower.", "The response is on a k-mesh of 196 points, with a smearing of 0.05 eV. The DFT code warned that this smearing is too wide for a gap on that mesh, so the couplings may be far from those at 0 K.", "Moments on 4d and 5d elements, here Ir, often shrink when they're turned far, which this model leaves out.", "The remaining notes are on the crystal's structure and ground state.", "Without a U, the gap in r²SCAN of a compound with moments on an open d shell can be several times too narrow."]}, "run_times": {"this_property": ["r²SCAN single point (18 atoms, 75 k-points, spin-polarised, light settings): 19 s on 4 vCPUs (Intel Xeon).", "r²SCAN single point with exchange couplings (18 atoms, 196 k-points, spin-polarised): 4.0 min on 16 vCPUs (Intel Xeon).", "UppASD, classical Heisenberg Monte Carlo temperature scan with the model's ground state and spin waves (2 spins and 98 couplings per cell, supercells of some thousands of spins): 94 s on 2 vCPUs (AMD EPYC).", "Together these used 69 vCPU-minutes."]}}